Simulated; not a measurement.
{"fragment": "H2", "formula": "H2", "covered_by": "C6H6*, 2 in the cell, or 1.1 a nm²", "abbreviations": {"C6H6": "benzene, C6H6"}, "face": "Mo(110)", "about": "Part of a network of reactions for the thermal atomic layer deposition of Mo on itself. The slab was cut from the crystal at rev-vdW-DF2's lattice (a = 3.149 Å), and is 6.7 Å thick, with its lowest 50% of atoms held. In rev-vdW-DF2's tests of this slab with Cl, CO and an adatom, a finer k-mesh than the energies' moved an energy of adsorption by up to 0.03 eV (1.5%), a wider cell (where the site was the same) by 0.02 eV (0.8%), and more held layers by 0.02 eV (0.9%), where the percentages are of those energies' mean size. ", "method": "Plane-wave PAW DFT in our DFT code. rev-vdW-DF2 made the structures and vibrations, from starts that learned potentials proposed, and r²SCAN+rVV10, optB88-vdW and RPBE are single points on those structures. optB88-vdW is close kin to rev-vdW-DF2, so their agreement shows little. RPBE has no dispersion, so it binds large fragments too weakly, to the slab and to each other. A star marks what is adsorbed. Energies are electronic, with no zero-point energy unless they say so. PET-MAD ran with D3 dispersion. The slab is Mo100, with its lowest 50 atoms held, in a cell of 1.75 nm² by 22.5 Å, with a dipole correction. Its k-mesh is 2×2 shifted for structures and 3×3 for energies, which are extrapolated from a Gaussian smearing of 0.2 eV. Each energy had a search for lower electronic states. rev-vdW-DF2's also tested for a magnet, and the other methods have spin only where it found one. In a bond or a structure the slab's atoms are marked (s) and the layer's (l), and z is from the slab's highest atom under the layer alone. Atoms count as bonded within 1.22 times the sum of their covalent radii plus 0.1 Å, and hollows of different stacking aren't told apart. Wavenumbers are with the slab held still, so by the reduced mass the stretch of a bond to one of its atoms is too low, by up to about half where that atom is much the lighter. The layer is held still too, so the stretch of a heavy atom's bond to one of its light atoms can be several times too low. The layer's copies are spectators, and whatever the equation names is added to them. Every structure has that same count, which stay whole on the slab but are arranged anew, and its energy is taken against the layer alone, as its own search arranged it, which needn't be the lowest way. What is added can squeeze the spectators into the rest of a small cell, which can cost more than on a wide face at this coverage. Only a metal atom that is added, bare or in a complex, may bond to spectators, and not if one of its ligands is their like. Any other bond to one counts as another species, and so as another step. Whether such a layer would form, or last at a process's temperature, isn't tested here.", "the_layer_alone_in_rev-vdW-DF2": {"copies_by_their_bonds": {"C to 1 Mo (×3); C to 2 Mo (×2); C to 3 Mo": 2}}, "known_errors": ["Against 9 binding energies of H, O and small molecules on Ru, Rh and Ir, derived from measurements, the mean absolute error was 0.33 eV (29% of the mean size) in rev-vdW-DF2, 0.49 (43%) in r²SCAN+rVV10, 0.33 (29%) in optB88-vdW and 0.29 (25%) in RPBE. In rev-vdW-DF2, all of them were too strong. RPBE's error is mostly that of NH₃ and two alkanes, which it binds too weakly or not at all. In rev-vdW-DF2, 7 differences between them of over 0.2 eV (0.61 on average) were 25% off, and 100% had the right sign. So rev-vdW-DF2 missed our pass mark (0.2 eV and 25%, with differences under 50% off and 85% right in sign). Trends between faces are barely tested. No measured case had a halogen, a precursor or a large ligand, or was on Mo or a compound.", "That check is of clean faces. Among spectators only two values were checked, water's binding among O on Ru and CO's barrier to burning among O on Rh (with 0.44 of a layer, against the measured 0.5), and the mean absolute error was 0.18 eV (20% of the mean size) in rev-vdW-DF2, 0.33 (37%) in r²SCAN+rVV10, 0.18 (21%) in optB88-vdW and 0.27 (30%) in RPBE. These are too few for a pass.", "A lower arrangement may exist. A fragment that is no step's reactant has seldom had such a start.", "Of 161 random states and tops on covered faces, a search twice as long from another seed found one lower by over 0.1 eV for 29 (18%), by 1.12 eV at most, and only a higher one for 25. It found one for 1 of the 2 that had none.", "In 14 random cases with no spin in the narrower cells, VASP's r²SCAN+rVV10 gave the saddles' heights over their two ends within 0.008 eV of this program's on average (1.0% of their mean size), and 0.04 eV at worst."], "search": "The learned potential PET-MAD relaxed 56 starts, and then 48 changes to the lowest. The starts brought the free molecule down onto the layer or into a hole in it, or took its poses from the clean face, so a lower form may lie behind a barrier. Some were set aside, as it broke up (5 starts). Another learned potential relaxed the lowest again. DFT relaxed 5 of the proposed structures.", "reaction": "H2(g) → H2*", "its_energy_eV": {"covered": {"rev-vdW-DF2": -0.4, "r²SCAN+rVV10": -0.48, "optB88-vdW": -0.35, "RPBE": -0.19, "range": "0.29 eV, 82% of their mean size (0.13 eV without RPBE)", "signs": "agree"}, "clean": {"rev-vdW-DF2": -0.4, "r²SCAN+rVV10": -0.49, "optB88-vdW": -0.35, "RPBE": -0.21}}, "rise_from_the_clean_face_eV": {"rev-vdW-DF2": 0.0, "r²SCAN+rVV10": 0.01, "optB88-vdW": 0.0, "RPBE": 0.02, "range": "0.02 eV, of values near zero (0.01 eV without RPBE)", "signs": "too near zero to tell"}, "entrance": "PET-MAD pressed the molecule through the layer onto the slab and lifted it off in several ways, and DFT relaxed only the highest point of the lowest one or two, with the height of its centre held and springs that keep its bonds from stretching far, which can raise it. A point whose layer then moved by over 0.8 Å is passed over, so the easiest way in may be lower. It lay 4.4 Å from the slab, and at -0.05 eV against the free molecule in rev-vdW-DF2. So no clear barrier over the gas was seen, but the potential may hide one further in.", "in_rev-vdW-DF2": {"bonded": "H to 1 Mo (×2)", "bonded_on_the_clean_face": "H to 1 Mo (×2)", "bonds_to_the_slab_Å": {"H1–Mo(s)": [1.9], "H2–Mo(s)": [1.9]}, "own_bonds_Å": {"H1–H2": 0.87}, "bader_charge_e": -0.17, "bader_charges_e": {"H1": -0.08, "H2": -0.09}, "work_function_eV": {"the_layer_alone": 4.02, "with_it": 3.96}, "wavenumbers_cm-1": "185 232 291 858 1507 2552", "to_the_nearest_spectators_Å": ["H2–H(l) 3.38", "H1–H(l) 4.27"], "structure_Å": "H1 0.00 0.00 1.80; H2 -0.71 0.50 1.82; Mo(s) -0.39 0.28 -0.04; H(l) -3.39 2.40 2.65; H(l) 3.47 -2.46 2.12"}, "notes": ["Some of the clean face's values are from a cell of another width."], "doubts": ["Some of these results are doubtful; see the notes after them."], "notes_on_the_results": {"doubts": ["On PET-MAD 17 of 40 starts of H2* on the clean face broke up, so it may split as it lands. Its state is only the lowest that stayed whole."]}, "run_times": ["a search for a fragment's layers with the learned potential PET-MAD (172 atoms): 2,164 s on 16 vCPUs (Intel Xeon).", "anneals by molecular dynamics, and relaxations with a learned potential, and not DFT (124 atoms): 101 s on one shared H100.", "relaxations with a learned potential, and not DFT, 2 runs (124 to 126 atoms): 2 to 3 s each on one shared H100.", "rev-vdW-DF2 relaxation of a slab in our DFT code, 9 runs (124 to 126 atoms): 256 to 442 s each on 16 vCPUs (AMD EPYC).", "rev-vdW-DF2 single point on a slab in our DFT code, with a search for lower electronic states, 6 runs (124 to 126 atoms): 50 to 898 s each on 16 vCPUs (AMD EPYC).", "a search for a fragment's poses with the learned potential PET-MAD (102 atoms): 205 s on 16 vCPUs (AMD EPYC).", "a search for a fragment's poses among spectators with the learned potential PET-MAD, 2 runs (126 atoms): 498 to 584 s each on 16 vCPUs (AMD EPYC).", "r²SCAN+rVV10 single point on a slab in our DFT code, with a search for lower electronic states, 4 runs (124 to 126 atoms): 236 to 356 s each on 16 vCPUs (AMD EPYC).", "optB88-vdW single point on a slab in our DFT code, with a search for lower electronic states, 4 runs (124 to 126 atoms): 100 to 181 s each on 16 vCPUs (AMD EPYC).", "RPBE single point on a slab in our DFT code, with a search for lower electronic states, 4 runs (124 to 126 atoms): 72 to 129 s each on 16 vCPUs (AMD EPYC).", "rev-vdW-DF2 force constants of an adsorbate by finite differences in our DFT code (126 atoms): 482 s on 16 vCPUs (AMD EPYC).", "rev-vdW-DF2 relaxation with a molecule's height held in our DFT code, with the learned potential PET-MAD choosing the steps, 2 runs (126 atoms): 279 to 435 s each on 16 vCPUs (AMD EPYC)."]}